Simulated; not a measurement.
{"material": "amorphous W₄₀Ni₂₅P₂₅Si₁₀", "nominal_atomic_percent": {"Ni": 25.0, "P": 25.0, "Si": 10.0, "W": 40.0}, "how_its_cells_were_made": "The learned potential PET-MAD-S 1.6 cooled 6 melts of about 100 atoms (starting temperature 2200 to 2500 K) at 24 to 28 K/ps, with its pressure corrected to DFT's, to 45% of their starting temperature, and then to 300 K in a few ps. VASP, in r²SCAN at one k-point, without spin, then relaxed each glass's atoms and volume at 0 K. So fast a quench leaves more disorder than a real glass has, and the composition may really crystallise or unmix.", "cell": "Number 4 of 6. One cell's values scatter about the glass's.", "atoms_in_the_cell": {"Ni": 26, "P": 26, "Si": 10, "W": 41}, "structure": {"method": "A learned potential's quench, relaxed in r²SCAN by VASP.", "cubic_cell_side_angstrom": 11.234, "positions_angstrom": {"Ni": [[1.67, 4.42, 7.15], [3.21, 9.02, 3.81], [1.93, 11.11, 4.48], [5.36, 5.22, 5.23], [1.29, 7.5, 3.8], [5.11, 8.95, 0.17], [8.59, 8.54, 1.41], [9.29, 1.28, 9.52], [8.42, 2.37, 2.05], [10.28, 6.57, 1.33], [3.59, 3.77, 8.57], [8.38, 6.82, 3.16], [9.81, 7.53, 5.49], [3.24, 1.19, 5.99], [7.09, 9.38, 6.54], [7.01, 1.62, 8.48], [11.11, 8.96, 7.28], [1.22, 3.25, 9.17], [4.71, 0.34, 0.34], [1.22, 10.25, 9.23], [0.59, 0.14, 6.58], [10.32, 8.91, 9.8], [9.56, 1.29, 6.94], [10.62, 2.98, 3.05], [3.65, 10.08, 9.69], [6.3, 8.55, 2.55]], "P": [[10.85, 8.85, 0.87], [10.63, 6.55, 3.58], [7.1, 3.46, 0.72], [3.85, 7.63, 9.98], [9.31, 4.55, 2.16], [10.28, 2.61, 5.31], [6.45, 6.78, 4.02], [0.31, 5.11, 0.1], [5.96, 7.07, 0.87], [9.62, 5.98, 6.94], [4.04, 10.52, 5.13], [4.87, 1.92, 8.06], [1.62, 3.63, 2.75], [0.47, 4.72, 5.42], [1.67, 1.99, 7.45], [2.69, 7.88, 1.93], [6.11, 6.45, 7.03], [9.57, 6.83, 10.36], [7.13, 3.87, 5.46], [10.36, 2.88, 8.76], [5.66, 10.56, 1.98], [1.14, 2.01, 11.02], [0.6, 7.63, 8.82], [10.01, 0.99, 1.83], [2.71, 7.57, 5.54], [8.66, 10.26, 0.07]], "Si": [[2.5, 10.91, 0.34], [2.55, 10.91, 7.62], [3.3, 4.25, 10.72], [7.41, 0.46, 6.57], [8.82, 8.33, 7.7], [7.78, 8.73, 4.38], [0.62, 9.38, 5.12], [10.47, 10.93, 8.39], [5.81, 10.63, 9.89], [3.72, 3.61, 6.15]], "W": [[5.58, 8.32, 8.45], [5.07, 4.74, 1.17], [4.12, 3.53, 3.48], [7.87, 5.72, 0.5], [8.76, 3.71, 7.16], [5.13, 8.14, 5.52], [8.09, 10.91, 2.57], [5.34, 5.66, 9.71], [6.02, 4.02, 7.67], [1.21, 9.87, 2.35], [4.38, 6.48, 3.01], [2.8, 8.38, 7.85], [7.86, 6.08, 8.63], [5.04, 10.83, 7.35], [3.02, 1.36, 9.6], [5.56, 2.06, 5.28], [2.12, 5.94, 9.44], [9.39, 4.83, 4.71], [1.15, 1.21, 2.18], [3.8, 0.58, 3.0], [7.4, 1.13, 11.14], [6.91, 4.46, 3.15], [3.27, 2.42, 1.15], [10.13, 8.9, 3.3], [10.97, 11.2, 11.1], [6.28, 10.8, 4.46], [3.74, 6.02, 7.24], [5.34, 2.68, 10.42], [1.41, 2.48, 4.97], [1.81, 8.44, 10.98], [8.0, 3.65, 9.73], [8.12, 1.7, 4.49], [7.98, 10.44, 8.84], [9.36, 10.14, 5.75], [10.7, 5.23, 8.94], [7.54, 8.18, 10.23], [10.16, 3.02, 0.12], [2.25, 5.5, 1.47], [5.92, 1.89, 2.21], [2.59, 5.28, 4.67], [10.71, 0.35, 4.1]]}}, "density": {"method": "The volume that VASP's r²SCAN gave after the learned potential's quench.", "known_error": "Against 31 measured amorphous metals it was 3% high on average, and its root-mean-square error in a change was 9%.", "g_per_cm3": 11.9}, "resistivity": {"method": "Calculated by the Kubo–Greenwood formula, in r²SCAN without spin, by our plane-wave PAW DFT code, at 500 eV on a shifted 3×3×3 mesh. The formula's delta function is broadened to a half-width of 0.1 eV at 1/e of its height. The conductivity is averaged over the axes. The structure is VASP's relaxed one, with no thermal motion, so the temperature enters only by the Fermi function. Spin–orbit coupling, localisation beyond the cell, and a real sample's impurities, voids and surfaces are left out.", "known_error": "It narrowly missed our bar on 93 measured amorphous metals with under 40% of Mn, Fe and Co. It was about 10% low on average, and the root-mean-square error of the logarithm was 26% (32% among films), against 53% for one constant. By a split made afterwards, the 71 that are based on transition metals give 21% against 28%, with 83% of clearly different pairs in the right order, where our bar is 85%. All ten that measure over 300 µΩ cm came out at 0.4 to 0.7 of that. Only one of the 93 held nitrogen, and none was a boride or phosphide of an early transition metal.", "at_300_k_microohm_cm": 211.0, "at_other_broadenings_microohm_cm": {"0.05 eV": 217.0, "0.2 eV": 209.0, "0.4 eV": 203.0}, "notes_on_the_results": {"cautions": ["The ten checked alloys that were calculated at over 200 µΩ cm came out at 0.5 to 1.4 of their measured values, and mostly too low."]}}, "density_of_states": {"method": "Our sums over the same levels, in r²SCAN without spin, by our plane-wave PAW DFT code, each broadened by exp(−x²/s²) with s = 0.15 eV, and counting both spins.", "known_error": "It wasn't checked against measurements. A measured Sommerfeld coefficient is larger than the bare one, by the electrons' coupling to vibrations and spins.", "at_the_fermi_level_per_ev_and_atom": 0.46}, "run_times": ["r²SCAN ground state and Kubo–Greenwood sums in our DFT code (103 atoms): 163 s on 16 vCPUs (AMD EPYC)."]}